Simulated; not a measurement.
{"formula": "Ba2SeF2", "space_group": "I4/mmm", "property": "band gap", "method": {"name": "HSE06, without phonons or spin–orbit coupling, but for the values that name the coupling", "program": "dft", "known_error": "In our tests on 150 semiconductors to which it gave 1 to 4 eV, HSE06 missed the measured gap by 0.3 eV on average, and was up to about 1 eV too narrow in ionic ones."}, "notes": ["The change that spin–orbit coupling makes to the gap is from HSE06 made self-consistent with it.", "In our tests on 16 gaps under 4 eV, HSE06 with the coupling was 0.2 eV narrower than measured on average, and it can be 1 eV narrower in an ionic crystal.", "Coordinates of k are in the reciprocal axes of the conventional cell."], "structure": {"cell": {"a": 4.185, "c": 13.693}, "sites": [["Ba", "4e", 0, 0, 0.3646], ["Se", "2a", 0, 0, 0], ["F", "4d", 0, 0.5, 0.25]], "relaxed_in": "r²SCAN+rVV10", "starting_structure": "a calculated one from the Alexandria database"}, "values": {"band_gap_eV": 3.84, "gap_type": "direct", "valence_top_at": "zone-boundary point k = (0, 0, 1)", "conduction_bottom_at": "zone-boundary point k = (0, 0, 1)", "least_direct_gap_eV": 3.84, "band_gap_with_spin_orbit_eV": 3.7, "least_direct_gap_with_spin_orbit_eV": 3.7}, "ground_state": {"method": "r²SCAN+rVV10", "program": "dft", "energy_above_hull_meV_per_atom": 15, "band_gap_eV": 3.2, "magnetic_order": "none"}, "notes_on_the_results": {"notes": ["The valence bands are as high at Γ, to within 0.01 eV."]}, "run_times": {"this_property": ["HSE06 single point with band energies (5 atoms, 75 k-points, bands at 2 k-points): 10 s on 16 vCPUs (AMD EPYC).", "r²SCAN+SOC single point with band energies (5 atoms, 75 k-points, with a search for the band edges over many further k-points): 6 s on 16 vCPUs (AMD EPYC).", "HSE06+SOC single point with band energies (5 atoms, 75 k-points, bands at 1 k-point): 51 s on 16 vCPUs (AMD EPYC).", "r²SCAN single point, 2 runs (5 atoms): 5 s (72 k-points) and 8 s (400 k-points) on 4 vCPUs (AMD EPYC).", "r²SCAN single point with band energies, 6 runs (5 atoms, 72 k-points): from 5 s (bands at 6 k-points) to 8 s (bands at 54 k-points) on 4 vCPUs (AMD EPYC), summing to 36 s.", "Together these used 21 vCPU-minutes."]}}